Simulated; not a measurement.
{"material": "amorphous Si₇₇Ca₂₃ oxynitride with 77% N", "family": "silicate glasses and oxynitrides", "design": {"base": "Si", "second": "Ca", "second_percent": 23, "third": null, "third_percent": 0, "fourth": null, "fourth_percent": 0, "nitrogen": 77}, "nominal_atomic_percent": {"Ca": 10.1, "N": 43.2, "O": 12.9, "Si": 33.8}, "method": "One cell of this glass, which learned potentials quenched from the melt and DFT then relaxed. One cell's values scatter about the glass's. Springs kept the hot anions from pairing. So fast a quench leaves more disorder than a real glass has, and the composition may really crystallise or unmix. VASP then calculated the cells in r²SCAN+rVV10 at one k-point, without spin. A cell counts as relaxed if no force is over 0.15 eV/Å. A learned potential proposes how the ions follow a strain or a field, and directions in which it slides are pinned. That can leave one cell's modulus a fifth too high. The moduli are Voigt's averages, an upper bound. Neighbours are counted within 1.32 times the cation's usual distance to its three nearest anions, and their means are over the cations. The mean bond length averages each kind of bond's median. The formation energy is from the elements' crystals and molecules, whose runs had their own cutoff and k-meshes, with no correction. The electrons' responses are plain r²SCAN's. The spectrum is of independent electrons on a finer mesh, with the empty bands raised by HSE06's shift. Tauc's line is fitted where α is 30,000 to 200,000 per cm, and no gap is given where it ends well below the cells' lowest transitions. The index is at 633 nm, from ε∞ in a finite field, with that spectrum's dispersion.", "check_against_measurements": {"summary": "Against measurements on dense films and bulk glasses of oxides and oxynitrides, this method's mean error, and its root-mean-square error in a change, were: density 1% low and 5% (45 cases); Young's modulus 18% low and 21% (29 cases); index 1% high and 3% (34 cases); dielectric constant κ 3% low and 37% (76 cases); Tauc gap 13% low and 23% (31 cases, and 1 with no value). Over amorphous materials of all sorts, they were 1% high and 2% for 50 bond lengths, and 1% high and 13% for 53 coordination numbers. No formation energy or thermal conductivity was compared.", "properties": {"density": {"bar": "met", "least_change_taken_as_resolved": "12%"}, "Young's modulus": {"bar": "missed, with an error in a change of 21% (23% among films), against a bar of 11% and 64% for predicting no change", "least_change_taken_as_resolved": "26%"}, "refractive index": {"bar": "missed, with an error in a change of 4.1% among films, against a bar of 3.5% and 19% for predicting no change", "least_change_taken_as_resolved": "7%"}, "dielectric constant κ": {"bar": "missed, with an error in a change of 37% (45% among films), against a bar of 15% and 90% for predicting no change", "least_change_taken_as_resolved": "45%"}, "Tauc gap": {"bar": "missed, with an error in a change of 23%, against a bar of 9% and 39% for predicting no change", "least_change_taken_as_resolved": "26%"}, "mean bond length": {"bar": "missed, with an error in a change of 2.7% among films, against a bar of 2% and 22% for predicting no change", "least_change_taken_as_resolved": "4%"}, "mean coordination number": {"bar": "missed, with an error in a change of 13% (15% among films), against a bar of 10% and 69% for predicting no change", "least_change_taken_as_resolved": "17%"}}}, "atoms_in_the_cell": {"Ca": 10, "N": 42, "O": 13, "Si": 33}, "density_g_per_cm3": 2.949, "youngs_modulus_gpa": 135.624, "mean_coordination": 4.465, "mean_bond_length_angstrom": 1.968, "formation_energy_ev_per_atom": -1.627, "static_dielectric_constant": 11.356, "refractive_index": 1.939, "tauc_gap_ev": 4.8, "bulk_modulus_gpa": 99.044, "shear_modulus_gpa": 53.321, "electronic_dielectric_constant": 3.655, "hse06_gap_between_levels_at_gamma_ev": 4.238, "failures": [], "structure_from_the_learned_potential": {"cubic_cell_side_angstrom": 10.626, "positions_angstrom": {"Ca": [[10.608, 3.879, 6.044], [8.103, 5.103, 8.273], [8.926, 1.709, 2.985], [6.942, 7.52, 6.093], [3.737, 0.388, 9.688], [8.433, 5.822, 3.224], [1.648, 5.455, 8.263], [2.733, 2.091, 6.31], [6.901, 8.754, 9.292], [4.759, 2.881, 2.95]], "N": [[9.191, 5.14, 10.262], [0.236, 10.444, 3.728], [0.576, 7.214, 10.097], [4.738, 1.419, 7.453], [3.171, 7.255, 0.842], [5.378, 6.853, 1.84], [0.471, 3.293, 10.477], [9.888, 10.099, 0.95], [0.353, 2.615, 4.242], [7.164, 2.333, 8.657], [6.787, 9.86, 6.982], [1.027, 7.947, 4.636], [4.42, 10.094, 5.385], [4.836, 4.484, 4.836], [2.2, 5.377, 5.879], [3.682, 8.924, 3.245], [4.299, 7.308, 5.765], [4.98, 9.523, 0.514], [4.361, 4.591, 1.32], [9.17, 8.836, 5.744], [2.885, 1.337, 3.986], [9.124, 0.765, 6.911], [8.46, 7.688, 0.561], [7.823, 0.326, 4.494], [7.363, 10.013, 1.922], [1.105, 1.193, 1.868], [7.092, 2.827, 6.214], [8.749, 2.156, 0.304], [0.015, 5.386, 4.172], [10.444, 6.407, 6.763], [10.525, 9.074, 8.036], [5.378, 0.45, 2.99], [9.615, 3.908, 2.212], [3.027, 2.347, 0.242], [0.024, 0.969, 9.159], [6.338, 8.5, 4.128], [1.318, 8.669, 2.0], [2.394, 7.599, 7.956], [5.692, 4.404, 7.526], [3.634, 4.725, 9.259], [5.867, 1.478, 0.388], [3.004, 6.356, 3.428]], "O": [[1.948, 9.29, 10.023], [4.401, 9.383, 7.885], [1.299, 0.507, 6.805], [7.434, 5.429, 5.489], [8.306, 7.415, 7.989], [6.181, 5.471, 10.027], [1.371, 3.165, 7.849], [5.106, 6.969, 8.255], [6.987, 4.61, 1.927], [8.025, 0.098, 9.824], [9.506, 3.193, 7.96], [1.7, 3.796, 2.199], [9.288, 8.41, 3.054]], "Si": [[9.499, 0.639, 10.396], [1.72, 8.043, 0.497], [4.764, 8.543, 4.658], [6.79, 10.043, 3.578], [8.122, 10.297, 5.994], [1.225, 8.371, 8.802], [0.34, 4.036, 3.212], [8.287, 2.175, 7.346], [9.605, 6.701, 10.533], [3.947, 0.074, 3.861], [9.662, 7.857, 7.129], [5.213, 10.472, 6.866], [3.648, 3.828, 10.607], [0.554, 10.221, 2.026], [0.834, 6.323, 5.348], [1.56, 2.607, 1.025], [5.871, 0.1, 1.341], [1.224, 1.307, 3.671], [3.909, 7.846, 7.423], [10.233, 8.954, 4.36], [5.901, 2.634, 7.558], [9.549, 3.744, 0.56], [3.769, 6.072, 1.951], [0.292, 2.642, 8.906], [2.177, 7.951, 3.366], [7.275, 1.622, 10.177], [5.063, 5.398, 8.769], [5.97, 5.428, 1.063], [8.687, 8.996, 1.589], [10.617, 0.138, 7.61], [6.247, 4.378, 5.805], [3.618, 5.718, 5.037], [4.488, 8.272, 1.461]]}}, "structure_relaxed_by_dft": {"cubic_cell_side_angstrom": 10.614, "positions_angstrom": {"Ca": [[10.547, 3.88, 6.037], [8.104, 5.109, 8.222], [8.949, 1.679, 2.946], [6.933, 7.511, 6.095], [3.712, 0.372, 9.664], [8.416, 5.803, 3.219], [1.639, 5.431, 8.279], [2.721, 2.128, 6.296], [6.863, 8.744, 9.272], [4.789, 2.879, 2.93]], "N": [[9.167, 5.131, 10.226], [0.221, 10.435, 3.723], [0.562, 7.219, 10.087], [4.724, 1.423, 7.442], [3.165, 7.238, 0.839], [5.379, 6.844, 1.833], [0.481, 3.307, 10.459], [9.873, 10.081, 0.949], [0.361, 2.626, 4.244], [7.15, 2.326, 8.649], [6.777, 9.854, 6.976], [1.025, 7.937, 4.635], [4.414, 10.077, 5.374], [4.833, 4.479, 4.817], [2.198, 5.363, 5.882], [3.687, 8.915, 3.233], [4.294, 7.299, 5.753], [4.96, 9.525, 0.517], [4.366, 4.575, 1.31], [9.147, 8.816, 5.737], [2.88, 1.336, 3.981], [9.124, 0.764, 6.905], [8.423, 7.674, 0.559], [7.823, 0.34, 4.489], [7.355, 10.014, 1.919], [1.081, 1.206, 1.882], [7.09, 2.823, 6.206], [8.741, 2.154, 0.304], [0.012, 5.389, 4.168], [10.421, 6.389, 6.768], [10.515, 9.068, 8.028], [5.373, 0.456, 2.988], [9.606, 3.914, 2.204], [3.024, 2.315, 0.257], [0.03, 0.969, 9.156], [6.345, 8.495, 4.128], [1.326, 8.662, 2.002], [2.387, 7.571, 7.951], [5.696, 4.41, 7.509], [3.638, 4.685, 9.244], [5.846, 1.502, 0.391], [3.001, 6.344, 3.425]], "O": [[1.96, 9.28, 10.013], [4.393, 9.371, 7.877], [1.321, 0.505, 6.803], [7.438, 5.423, 5.487], [8.303, 7.411, 8.01], [6.179, 5.458, 10.012], [1.355, 3.163, 7.823], [5.102, 6.96, 8.244], [6.971, 4.575, 1.932], [8.003, 0.096, 9.819], [9.49, 3.187, 7.971], [1.696, 3.806, 2.191], [9.276, 8.398, 3.046]], "Si": [[9.486, 0.635, 10.385], [1.717, 8.027, 0.501], [4.768, 8.53, 4.646], [6.79, 10.04, 3.574], [8.114, 10.289, 5.989], [1.227, 8.361, 8.792], [0.339, 4.039, 3.208], [8.276, 2.165, 7.345], [9.566, 6.699, 10.493], [3.942, 0.075, 3.856], [9.652, 7.848, 7.127], [5.198, 10.466, 6.853], [3.67, 3.783, 10.592], [0.551, 10.206, 2.024], [0.831, 6.314, 5.353], [1.557, 2.607, 1.023], [5.859, 0.112, 1.338], [1.217, 1.308, 3.677], [3.898, 7.834, 7.412], [10.214, 8.938, 4.358], [5.888, 2.636, 7.552], [9.537, 3.748, 0.551], [3.767, 6.051, 1.945], [0.29, 2.642, 8.899], [2.181, 7.935, 3.368], [7.261, 1.628, 10.174], [5.059, 5.385, 8.756], [5.97, 5.421, 1.064], [8.667, 8.982, 1.58], [0.003, 0.14, 7.607], [6.241, 4.373, 5.789], [3.609, 5.706, 5.028], [4.482, 8.261, 1.461]]}}, "run_times": ["melt and quench on the learned potential PET-MAD-S 1.6 (with VASP's single points, to correct its pressure), 6 runs (98 to 100 atoms): 5,910 to 9,166 s each on 4 vCPUs (AMD EPYC).", "r²SCAN+rVV10 relaxation in VASP, 6 runs (98 to 100 atoms): 318 to 1,399 s each on 16 vCPUs (AMD EPYC).", "r²SCAN response to a field in VASP, 4 runs (98 to 100 atoms): 825 to 1,577 s each on 16 vCPUs (AMD EPYC, Intel Xeon).", "r²SCAN+rVV10 force constants in VASP, 4 runs (98 to 100 atoms): 521 to 754 s each on 16 vCPUs (AMD EPYC, Intel Xeon).", "r²SCAN+rVV10 elastic constants in VASP, 6 runs (98 to 100 atoms): 565 to 1,068 s each on 16 vCPUs (AMD EPYC, Intel Xeon).", "HSE06 levels in VASP, 4 runs (98 to 100 atoms): 97 to 161 s each on 16 vCPUs (AMD EPYC, Intel Xeon).", "r²SCAN optical spectrum in VASP, 4 runs (98 to 100 atoms): 511 to 662 s each on 16 vCPUs (AMD EPYC, Intel Xeon)."]}